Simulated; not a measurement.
{"formula": "Ni5Ir4Si4", "space_group": "I4/m", "property": "plasma frequency and Fermi velocity", "method": {"name": "r²SCAN", "program": "The DFT code and BoltzTraP2 26.3.1", "known_error": "In our tests on 28 metals, its plasma frequencies missed the measured ones by 13% in the median and were mostly too high, most of all in the magnets Fe and FeSn, at 1.7 and 2.6 times the measured."}, "notes": ["BoltzTraP2 interpolated the bands from 12466 irreducible k-points. The sums over the Fermi surface are at 300 K, without spin–orbit coupling. The plasma frequency is Drude's, unscreened. All electrons are taken to have one mean free path λ, which isn't calculated. Correlations that make electrons heavier are left out."], "values": {"plasma_frequency_eV": 3.74, "rms_fermi_velocity_1e5_m_per_s": 3.29, "resistivity_times_mean_free_path_1e-16_ohm_m2": 12.9, "lowest_plasma_frequency_eV": 3.66, "highest_plasma_frequency_eV": 3.77, "resistivity_times_mean_free_path_along_best_axis_1e-16_ohm_m2": 11.5, "resistivity_times_mean_free_path_along_worst_axis_1e-16_ohm_m2": 13.8}, "structure": {"cell": {"a": 8.965, "c": 3.87}, "sites": [["Ni", "2a", 0, 0, 0], ["Ni", "8h", 0.327, 0.4114, 0], ["Ir", "8h", 0.113, 0.6225, 0], ["Si", "8h", 0.1225, 0.2298, 0]], "relaxed_in": "r²SCAN", "starting_structure": "a calculated one from the Alexandria database"}, "ground_state": {"method": "r²SCAN", "program": "dft", "energy_above_hull_meV_per_atom": 95, "magnetic_order": "none"}, "notes_on_the_results": {"notes": ["The plasma frequency is 3.77 eV in the ab plane and 3.66 along c, with a root mean square of 3.74. On their own k-mesh, these sums have 0.59 states per eV and atom at the Fermi level.", "The resistivity times λ is 13.8 × 10⁻¹⁶ Ω m² in the ab plane and 11.5 along c, with a harmonic mean of 12.9."]}, "run_times": {"this_property": ["r²SCAN single point with band energies, 28 runs (13 atoms, 320 k-points): from 10 s (bands at 96 k-points) to 60 s (bands at 959 k-points) on 16 vCPUs, summing to 15 min.", "BoltzTraP2, band interpolation and Boltzmann transport, 4 runs (13 atoms, 7 bands): from 5 s (181 irreducible k-points) to 11 s (1,311 irreducible k-points) on 4 vCPUs (Intel Xeon), summing to 32 s.", "BoltzTraP2, band interpolation and Boltzmann transport, 2 runs (13 atoms, 7 bands): 53 s (4,088 irreducible k-points) and 10 min (12,466 irreducible k-points) on 32 vCPUs (Intel Xeon).", "Together these used 10 vCPU-hours."]}}